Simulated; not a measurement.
{"material": "amorphous Sb₁₆Te₄₃.₇Se₄₀.₃", "family": "chalcogenide glasses", "design": {"Ge": 0, "As": 0, "Sb": 16, "Si": 0, "Ga": 0, "chalcogens": {"Te": 52, "Se": 48}}, "nominal_atomic_percent": {"Sb": 16, "Te": 43.68, "Se": 40.32}, "method": "One small cell of this glass, which a learned potential quenched from the melt. r²SCAN-D3 in the DFT code relaxed the atoms without spin, in a cell whose volume the potential had set, and HSE06 was run on the result. A gap lies between a cell's highest filled and lowest empty levels at Γ. The gap without tail states leaves about four orbitals per hundred atoms out of each band. The formation energy is from the elements' crystals, with no correction. The quench is many orders of magnitude faster than any real melt's, and the glass has no hydrogen or pores, so a deposited film may be denser or lighter. This composition may crystallise or unmix when it is really melted. In tests r²SCAN-D3 lowered the potential's resting cells by 20 to 75 meV/atom, so the potential's structures are approximate. No glass with Sb and without Ge was compared with measurements. In such selenides this potential has given Sb four Se at 2.72 Å, where measured Ge–Ga–Sb–Se glasses have three at 2.58 Å, so this network may be its artefact.", "check_against_measurements": "None of these values has been checked against measurements.", "atoms_in_the_cell": {"Sb": 14, "Se": 33, "Te": 36}, "shows_crystalline_order": false, "formation_energy_ev_per_atom": -0.008, "r2scan_gap_ev": 0.423, "r2scan_gap_without_tail_states_ev": 1.039, "hse06_gap_ev": 0.593, "hse06_gap_without_tail_states_ev": 1.37, "relaxation": {"converged": true, "steps": 38, "energy_change_ev": -4.304, "largest_force_left_ev_per_angstrom": 0.058}, "structure_from_the_learned_potential": {"cubic_cell_side_angstrom": 14.0, "positions_angstrom": {"Sb": [[12.672, 9.918, 13.341], [8.195, 7.798, 6.207], [3.594, 1.116, 5.338], [1.278, 4.562, 5.102], [4.674, 6.973, 10.722], [9.383, 10.978, 11.277], [9.963, 11.033, 5.432], [4.606, 5.256, 7.22], [6.472, 13.282, 6.615], [1.271, 4.724, 10.79], [2.647, 11.768, 0.523], [4.213, 6.817, 3.696], [9.937, 0.402, 7.682], [9.025, 7.19, 12.109]], "Se": [[4.433, 9.867, 0.15], [6.018, 5.435, 4.967], [5.521, 7.494, 8.272], [11.282, 12.231, 8.226], [12.565, 9.83, 10.687], [11.332, 4.112, 10.367], [8.603, 10.75, 3.171], [8.288, 13.669, 0.913], [3.81, 4.55, 10.211], [13.95, 8.353, 7.23], [0.086, 7.024, 2.58], [9.357, 13.575, 5.192], [11.765, 3.116, 6.421], [2.54, 6.884, 5.715], [0.578, 10.666, 7.495], [1.565, 11.585, 12.154], [7.971, 10.285, 6.929], [3.335, 2.812, 3.032], [7.843, 5.248, 10.766], [11.65, 8.651, 7.714], [7.754, 13.648, 8.886], [6.2, 3.279, 8.098], [4.11, 13.765, 7.634], [6.951, 11.838, 11.882], [8.31, 8.851, 10.275], [2.463, 3.104, 6.906], [10.226, 1.992, 10.369], [5.122, 9.222, 4.112], [0.872, 2.164, 11.016], [10.075, 10.04, 13.623], [6.911, 7.388, 13.672], [10.771, 7.788, 5.71], [2.354, 8.193, 10.527]], "Te": [[2.745, 10.45, 4.257], [11.99, 4.415, 2.514], [1.98, 8.298, 1.285], [10.011, 1.722, 0.232], [13.188, 12.898, 9.874], [11.628, 12.942, 2.383], [0.295, 13.659, 5.724], [12.205, 7.221, 10.599], [10.199, 6.989, 2.057], [7.859, 8.332, 3.278], [13.253, 12.995, 0.149], [13.691, 11.636, 3.808], [6.369, 2.134, 5.804], [12.951, 6.921, 13.223], [13.224, 5.189, 6.975], [3.058, 10.513, 7.01], [6.753, 1.869, 11.729], [4.547, 0.32, 11.165], [7.559, 5.159, 0.821], [9.56, 2.998, 3.052], [5.096, 12.999, 3.557], [13.539, 1.805, 4.064], [6.64, 11.292, 0.323], [9.469, 4.041, 5.725], [1.53, 1.331, 2.058], [6.918, 0.939, 2.711], [0.149, 1.26, 8.721], [12.28, 8.859, 2.613], [1.547, 4.359, 13.608], [11.782, 4.049, 13.728], [11.33, 0.242, 12.112], [3.504, 6.193, 0.086], [9.52, 5.242, 8.867], [5.616, 3.479, 13.676], [3.276, 10.58, 10.536], [3.813, 0.305, 13.843]]}}, "structure_relaxed_by_dft": {"cubic_cell_side_angstrom": 14.0, "positions_angstrom": {"Sb": [[12.577, 9.969, 13.444], [7.088, 8.405, 6.18], [3.675, 1.348, 5.249], [1.284, 4.721, 5.109], [4.512, 7.079, 11.211], [9.559, 10.767, 11.146], [9.883, 10.901, 5.778], [4.857, 5.413, 7.209], [6.721, 13.029, 6.601], [1.601, 4.61, 10.087], [2.495, 10.787, 0.727], [4.116, 7.02, 3.657], [9.948, 0.698, 7.819], [9.273, 7.065, 12.419]], "Se": [[4.525, 9.408, 0.031], [6.2, 5.816, 4.923], [5.89, 7.577, 8.298], [11.493, 12.574, 8.013], [12.348, 9.777, 10.722], [11.577, 3.307, 10.276], [8.541, 10.925, 3.505], [8.226, 13.639, 0.693], [4.245, 4.723, 10.148], [12.818, 8.41, 6.457], [13.813, 7.969, 3.492], [9.416, 13.418, 5.337], [11.907, 2.991, 6.473], [2.435, 7.087, 5.63], [13.933, 10.436, 6.822], [1.5, 11.288, 12.222], [7.871, 10.587, 7.58], [3.696, 3.166, 3.28], [8.189, 5.052, 11.055], [10.905, 8.39, 7.968], [7.73, 13.832, 8.868], [6.328, 3.273, 7.981], [4.262, 13.368, 7.756], [6.878, 11.654, 11.743], [8.478, 8.548, 10.431], [2.454, 3.275, 6.953], [10.205, 1.379, 10.457], [4.85, 9.555, 4.01], [1.346, 2.115, 10.531], [9.95, 10.033, 13.622], [6.949, 6.968, 13.792], [9.481, 7.205, 6.51], [2.277, 8.002, 10.221]], "Te": [[2.83, 11.172, 4.366], [12.178, 4.7, 2.192], [1.546, 7.882, 1.543], [10.264, 1.909, 13.821], [13.399, 13.019, 9.622], [11.694, 13.245, 2.141], [0.605, 13.662, 5.303], [12.073, 7.181, 10.671], [9.805, 6.93, 2.658], [7.637, 8.741, 2.533], [13.898, 13.509, 0.513], [12.8, 11.659, 4.14], [6.414, 2.076, 5.761], [13.475, 7.269, 13.23], [13.1, 5.289, 6.858], [2.741, 11.292, 7.262], [6.431, 1.814, 12.029], [4.363, 13.989, 11.61], [8.032, 5.084, 1.197], [10.081, 2.901, 2.836], [4.967, 13.205, 3.429], [13.861, 1.913, 3.84], [6.454, 11.367, 0.143], [9.717, 3.832, 5.419], [1.81, 1.828, 1.889], [7.028, 1.1, 2.284], [0.647, 1.182, 8.176], [11.811, 9.226, 2.561], [1.505, 4.407, 12.956], [11.839, 4.164, 13.42], [12.043, 0.205, 12.285], [3.637, 5.961, 13.728], [9.832, 4.817, 9.174], [5.562, 2.911, 0.32], [3.079, 10.415, 10.475], [4.151, 13.45, 0.301]]}}, "run_times": ["a learned potential's quench at 0.5 K/ps in LAMMPS, 4 melts to a run, 4 runs (399 to 401 atoms): 4,371 to 6,127 s each on 4 vCPUs (AMD EPYC).", "a learned potential's quench of 6 small cells in LAMMPS (77 atoms): 213 s on 4 vCPUs (AMD EPYC).", "r²SCAN-D3 relaxation, 6 runs (77 to 83 atoms): 194 to 831 s each on 16 vCPUs (AMD EPYC, Intel Xeon).", "r²SCAN-D3 single point, 6 runs (77 to 83 atoms): 9 to 28 s each on 16 vCPUs (AMD EPYC, Intel Xeon).", "HSE06 single point, 6 runs (77 to 83 atoms): 30 to 55 s each on 16 vCPUs (AMD EPYC, Intel Xeon)."]}